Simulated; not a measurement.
{"formula": "ScRhB4", "space_group": "Cmmm", "property": "plasma frequency and Fermi velocity", "method": {"name": "r²SCAN", "program": "The DFT code and BoltzTraP2 26.3.1", "known_error": "In our tests on 28 metals, its plasma frequencies missed the measured ones by 13% in the median and were mostly too high, most of all in the magnets Fe and FeSn, at 1.7 and 2.6 times the measured."}, "notes": ["BoltzTraP2 interpolated the bands from 300 irreducible k-points. The sums over the Fermi surface are at 300 K, without spin–orbit coupling. The plasma frequency is Drude's, unscreened. All electrons are taken to have one mean free path λ, which isn't calculated. Correlations that make electrons heavier are left out."], "structure": {"cell": {"a": 7.236, "b": 9.174, "c": 3.416}, "sites": [["Sc", "4i", 0, 0.2027, 0], ["Rh", "4g", 0.3094, 0, 0], ["B", "4h", 0.1177, 0, 0.5], ["B", "4j", 0, 0.4058, 0.5], ["B", "8q", 0.222, 0.3393, 0.5]], "relaxed_in": "r²SCAN", "starting_structure": "a calculated one, made by putting other elements into a structure from the Materials Project or the Crystallography Open Database and relaxing it with the learned potential PET-OMat"}, "values": {"plasma_frequency_eV": 3.86, "rms_fermi_velocity_1e5_m_per_s": 5.41, "resistivity_times_mean_free_path_1e-16_ohm_m2": 18.6, "lowest_plasma_frequency_eV": 3.34, "highest_plasma_frequency_eV": 4.58, "resistivity_times_mean_free_path_along_best_axis_1e-16_ohm_m2": 13.9, "resistivity_times_mean_free_path_along_worst_axis_1e-16_ohm_m2": 22.7}, "ground_state": {"method": "r²SCAN", "program": "dft", "energy_above_hull_meV_per_atom": 8, "magnetic_order": "none"}, "notes_on_the_results": {"notes": ["The plasma frequency is 4.58 eV along a, 3.53 along b and 3.34 along c, with a root mean square of 3.86. On their own k-mesh, these sums have 0.18 states per eV and atom at the Fermi level.", "The resistivity times λ is 13.9 × 10⁻¹⁶ Ω m² along a, 22.0 along c and 22.7 along b, with a harmonic mean of 18.6."]}, "run_times": {"this_property": ["r²SCAN single point with band energies, 3 runs (12 atoms, 384 k-points): from 7 s (bands at 120 k-points) to 9 s (bands at 320 k-points) on 16 vCPUs (AMD EPYC), summing to 25 s.", "BoltzTraP2, band interpolation and Boltzmann transport, 2 runs (12 atoms, 4 bands): 4 s (120 irreducible k-points) and 4 s (300 irreducible k-points) on 4 vCPUs (AMD EPYC).", "Together these used 7.2 vCPU-minutes."]}}